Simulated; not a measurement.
{"formula": "EuHgPb", "space_group": "P6_3mc", "property": "relaxed structure and formation energy", "method": {"name": "r²SCAN", "program": "our DFT code", "known_error": "On alloys and other crystals with few anions or none in our tests, it missed measured formation enthalpies by 0.05 eV per atom and volumes by 1.5% on average. Its competing phases and elements may have used one too. Put on one zero, their energies agreed within 0.13 meV per atom in nine of ten, but about one magnetic run in fifty ended in another state."}, "notes": ["A learned potential took the relaxation's first steps, and DFT finished it. No distortion of lower symmetry was looked for, except any that an order of spins or orbitals brings, so the crystal may be unstable against one.", "The hull is built from a list of measured and predicted phases of these elements, in the same method. Most of those were relaxed by a learned potential and then loosely by DFT, which in a few left the potential's cell as it was.", "Without spin–orbit coupling, which lowers free atoms of Tl, Pb, Bi and Po, the cohesive energy is too high.", "The states at the Fermi level are averaged over about 0.1 eV.", "r²SCAN puts Eu's filled 4f levels too high, which narrows the gap of a compound of divalent Eu or closes it, and its volume can be 5% too small.", "r²SCAN can choose the wrong magnetic order in a metal."], "caution": "Some of these results are doubtful; see the notes after them.", "values": {"formation_energy_eV_per_atom": -0.585, "energy_above_hull_meV_per_atom": 0, "cohesive_energy_eV_per_atom": 2.41, "band_gap_eV": 0.0, "states_at_fermi_level_per_eV_per_atom": 0.17, "unenhanced_sommerfeld_coefficient_mJ_per_K2_per_mol_of_atoms": 0.41, "density_g_per_cm3": 10.62, "volume_Å3_per_atom": 29.18, "magnetic_order": "antiferromagnetic", "kind_of_order_is_decided_in_this_method": false, "net_moment_μB_per_formula_unit": 0.0, "formation_energy_with_spin_orbit_eV_per_atom": -0.626, "band_gap_with_spin_orbit_eV": 0.0, "states_at_fermi_level_with_spin_orbit_per_eV_per_atom": 0.24, "dimensions_of_bonding": 3, "is_polar": true, "nearest_neighbours_Å": {"Hg–Pb": 3.0, "Eu–Hg": 3.27}, "neighbours": {"Eu": "6 Hg (3 at 3.27 and 3 at 3.82 Å), 6 Pb (3 at 3.37 and 3 at 3.69 Å) and 2 Eu at 4.01 Å", "Hg": "4 Pb (3 at 3.00 and 1 at 3.25 Å) and 6 Eu (3 at 3.27 and 3 at 3.82 Å)", "Pb": "4 Hg (3 at 3.00 and 1 at 3.25 Å) and 6 Eu (3 at 3.37 and 3 at 3.69 Å)"}, "lowest_mixture_of_other_formulas": [{"formula": "EuHg2", "space_group": "P6/mmm", "share_of_atoms": 0.429, "formation_energy_eV_per_atom": -0.555, "structure_is_from": "the Materials Project"}, {"formula": "EuPb3", "space_group": "Pm-3m", "share_of_atoms": 0.381, "formation_energy_eV_per_atom": -0.49, "structure_is_from": "the Materials Project"}, {"formula": "Eu2HgPb", "space_group": "Fm-3m", "share_of_atoms": 0.191, "formation_energy_eV_per_atom": -0.721, "structure_is_by_analogy": true}], "energy_above_that_mixture_meV_per_atom": -23}, "structure": {"cell": {"a": 5.019, "c": 8.026}, "sites": [["Eu", "2a", 0, 0, 0], ["Hg", "2b", "1/3", "2/3", 0.1895], ["Pb", "2b", "1/3", "2/3", 0.7851]], "relaxed_in": "r²SCAN", "before_relaxation": {"source": "a calculated one from the Materials Project", "space_group": "P6_3mc", "cell": {"a": 5.03, "c": 8.012}, "sites": [["Eu", "2a", 0, 0, 0], ["Hg", "2b", "1/3", "2/3", 0.1916], ["Pb", "2b", "1/3", "2/3", 0.7858]]}}, "notes_on_the_results": {"notes": ["The values with spin–orbit coupling rest on a further run, with no atom moved and the spins started along c. All the others leave it out. In our tests on six compounds, our DFT code and VASP differed by 0.01 eV per atom on average in the coupling's effect on the formation energy. The coupling's change in the states at the Fermi level is only rough, above all near a band's edge, since its tetrahedra aren't corrected for the bands' curvature.", "The formation energy is relative to distorted bcc Eu (antiferromagnetic in r²SCAN), solid Hg and fcc Pb.", "Learned potentials relaxed some other structures of this formula and put them higher, and DFT didn't calculate them, so one may still be lower. The nearest are in space groups C2/m and P6_3/mmc, and are estimated to lie about 50 and 70 meV per atom higher.", "The relaxed crystal is itself among the listed phases, one from the Materials Project, and the Materials Project or the COD lists a sample in its space group.", "The magnetic order is undecided, since the lowest states are too close to rank with confidence.", "It has no gap, as the valence and conduction bands overlap, by at least 0.33 eV.", "With spin–orbit coupling it has no gap, as the valence and conduction bands overlap by at least 0.11 eV. Without it there is none, as they overlap by at least 0.33 eV. The two overlaps come from different k-points, so a change in them needn't all be the coupling's."]}, "run_times": {"relaxation_and_ground_state": ["Our DFT code, r²SCAN single point, 7 runs (6 atoms, spin-polarised): from 11 s (75 k-points) to 51 s (864 k-points) on 4 vCPUs (AMD EPYC), summing to 3.3 min.", "Our DFT code, r²SCAN single point, 7 runs (spin-polarised): from 10 s (12 atoms, 192 k-points, light settings) to 2.0 min (24 atoms, 216 k-points) on 16 vCPUs (AMD EPYC), summing to 5.0 min.", "Our DFT code, r²SCAN relaxation (6 atoms, 320 k-points, spin-polarised, 5 steps): 16 s on 16 vCPUs (AMD EPYC).", "Our DFT code, r²SCAN single point with band energies, 3 runs (24 atoms, 216 k-points, spin-polarised): from 3.3 min (bands at 32 k-points) to 5.6 min (bands at 96 k-points) on 16 vCPUs (AMD EPYC), summing to 12 min.", "Our DFT code, r²SCAN single point with density of states (24 atoms, 24 k-points, 192-point k-mesh for the density of states, spin-polarised): 1.8 min on 16 vCPUs (AMD EPYC).", "Our DFT code, r²SCAN+SOC single point with density of states (24 atoms, 24 k-points, 192-point k-mesh for the density of states): 39 min on 16 vCPUs (AMD EPYC).", "Our DFT code, r²SCAN+SOC single point with band energies (24 atoms, 24 k-points, bands at 13 k-points): 20 min on 16 vCPUs (AMD EPYC).", "Together these used 21 vCPU-hours."]}}